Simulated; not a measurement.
{"formula": "Rb4AgAuAs2", "space_group": "C2/m", "property": "Mössbauer parameters", "of": {"nucleus": "197Au"}, "method": {"name": "r²SCAN+rVV10", "program": "dft", "known_error": "Those of linear gold(I) were 11 to 38% too small, and those of square-planar gold(III) up to 1.9 mm/s off, most of all where the measured one is near zero."}, "notes": ["Spin–orbit coupling is left out, which can move the gradients at and beside Au. In our tests it moved some heavy elements' by next to nothing, and Bi's in Bi₂Se₃ by over half.", "The line was fitted to shifts from −1.47 to +2.45 mm/s, so one outside that range may be further off.", "The remaining notes are on the crystal's structure and ground state.", "The gap in r²SCAN+rVV10 is typically 20 to 30% too narrow, by our tests."], "values": {"sites": {"Au": {"isomer_shift_mm_per_s": null, "quadrupole_splitting_mm_per_s": -5.46, "Vzz_1e21_V_per_m2": -51.4, "asymmetry": 0.1, "Vzz_axis": "towards a neighbouring As"}}}, "structure": {"cell": {"a": 7.908, "b": 10.367, "c": 6.204, "beta": 90.46}, "sites": [["Rb", "8j", 0.1466, 0.3292, 0.7468], ["Ag", "2a", 0, 0, 0], ["Au", "2c", 0, 0, 0.5], ["As", "4i", 0.2512, 0, 0.7492]], "relaxed_in": "r²SCAN+rVV10", "starting_structure": "a calculated one from the Open Quantum Materials Database"}, "ground_state": {"method": "r²SCAN+rVV10", "program": "dft", "energy_above_hull_meV_per_atom": 0, "magnetic_order": "none"}, "notes_on_the_results": {"notes": ["The parameters are for atoms at rest. Velocities are for the γ ray of 77.3 keV. The splitting has the sign of eQVzz, for the ground level's tabulated quadrupole moment Q of +547 mb (Stone, IAEA, INDC(NDS)-0833, 2021).", "At Au the isomer shift comes out as +3.67 mm/s.", "By Löwdin's projections in the DFT code, Au's d orbitals hold 9.75 electrons, and dxy + dx²−y² − (dxz + dyz)/2 − dz² is +0.18, with z along the axis of Vzz. These counts move charge from anions to cations, so they compare only between sites with like neighbours, and to about 0.03 electron. A positive imbalance makes Vzz more positive, but uneven p orbitals, which aren't counted, often outweigh it.", "The isomer shift is against a source in Pt, from the density at the nucleus by a straight line that is fitted to the measured shifts of 12 sites. It misses those by nearly a fifth of their range, so the shift isn't given as a value."]}, "run_times": {"this_property": ["r²SCAN+rVV10 single point with electric field gradients (8 atoms, 144 k-points): 29 s on 4 vCPUs (Intel Xeon).", "r²SCAN+rVV10 single point (8 atoms, 144 k-points): 17 s on 4 vCPUs (AMD EPYC).", "Together these used 3.1 vCPU-minutes."]}}